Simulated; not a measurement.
{"formula": "SrBiFeO4", "space_group": "P2_1/m", "property": "altermagnetism and spin splitting", "method": {"name": "r²SCAN+U (U = 2.5 eV on Fe)", "program": "dft", "known_error": "Its classing of a given order agreed with a second analysis for all 137 antiferromagnets in our tests, so it is as sure as the calculated order and structure."}, "notes": ["These values belong to the calculated collinear order, which may well not be the real one, and another order would have others.", "In the calculated order, spins are opposed in all of the Fe–Fe pairs at 4.24 Å and in none at 5.13 Å. The real crystal's pattern can be another.", "The values leave out spin–orbit coupling.", "The remaining notes are on the crystal's structure and ground state.", "In our tests on oxides, the gap in r²SCAN with a U missed measured ones by 0.5 eV on average, and was about as often too wide as too narrow.", "With spin–orbit coupling a gap in r²SCAN+U is usually too narrow, so it needn't be nearer the real one than the gap without.", "r²SCAN+U can choose the wrong magnetic order, or give one to a crystal that really has none."], "values": {"is_altermagnet": false, "largest_spin_moment_within_a_sphere_μB": 3.69}, "structure": {"cell": {"a": 6.15, "b": 5.893, "c": 7.201, "beta": 114.79}, "sites": [["Sr", "2e", 0.2186, 0.25, 0.4676], ["Bi", "2e", 0.3284, 0.25, 0.0424], ["Fe", "2e", 0.784, 0.25, 0.7933], ["O", "2e", -0.016, 0.25, 0.6635], ["O", "2e", 0.0016, 0.25, 0.0739], ["O", "4f", 0.4361, 0.504, 0.2728]], "relaxed_in": "r²SCAN+U (U = 2.5 eV on Fe)", "starting_structure": "a calculated one from the Alexandria database"}, "ground_state": {"method": "r²SCAN+U", "program": "dft", "energy_above_hull_meV_per_atom": 107, "magnetic_order": "antiferromagnetic"}, "notes_on_the_results": {"notes": ["It isn't an altermagnet, since a translation takes one spin's atoms to the other's, which makes the two spins' bands the same at every k-point. None of the orders that were searched is one."]}}